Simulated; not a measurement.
{"formula": "FeAuSb4", "space_group": "P2_1/c", "property": "orbital make-up of the electronic states", "method": {"name": "r²SCAN, with Löwdin's projections of the states", "program": "our DFT code", "known_error": "In our tests on 61 crystals, our DFT code and VASP agreed within 0.05 eV on a centre and 1 point on a share nine times in ten, but another choice of orbitals often changes a share by 10 to 60% of itself, and typically moves a centre by 0.1 eV, or by 0.3 for an early metal's d and 0.7 for a metal's p."}, "notes": ["Our DFT code projects the states on free atoms' orbitals, made orthogonal by Löwdin's method, and our own script averages over energy, so counts and shares are approximate.", "A shell's centre is the mean energy of the middle 80% of its filled states, over all its element's atoms, and its marks are the means around their 10% and 90% points. Its count includes its share of the bonds, so a formally empty shell has one too.", "Energies are from the Fermi level, and states are counted down to −12 eV, or −17 for Sb 5s and Sb 5p. A shell may have gaps between its marks, so its centre is a mean and needn't be a level. Weight in a distant band can pull a mark far out, and the centre too.", "Densities of states are of both spins, and are converged to about 5%, except beside narrow peaks and in dips. Those at the Fermi level are averaged over about 0.1 eV, so beside a steep edge they take in its tail.", "The rest of the states lies in shells that aren't named, such as most elements' outer s, or in no orbital, as between the atoms. Most metals' empty p shells aren't projected on, so their neighbours' counts and shares take in part of that weight.", "These states are calculated without spin–orbit coupling, which would split Au 5d and Sb 5p.", "The remaining notes are on the crystal's structure and ground state.", "r²SCAN puts the magnetic metals Cr, Fe and Co too low in energy beside many of their compounds, so one that has been made can seem unstable, most of all where that element is among its competing phases.", "r²SCAN can give a metal moments that are too large, or that the real one lacks, and can choose the wrong order."], "caution": "The crystal's structure or ground state is in some doubt; see the notes after the results.", "values": {"filled_shells": {"Fe 3d": {"electrons_per_atom": 6.8, "centre_eV": -2.28, "lower_mark_eV": -3.8, "upper_mark_eV": -0.5}, "Au 5d": {"electrons_per_atom": 9.5, "centre_eV": -5.31, "lower_mark_eV": -6.4, "upper_mark_eV": -4.0}, "Sb 5s": {"electrons_per_atom": 1.8, "centre_eV": -9.29, "lower_mark_eV": -11.5, "upper_mark_eV": -4.0}, "Sb 5p": {"electrons_per_atom": 3.4, "centre_eV": -3.11, "lower_mark_eV": -7.1, "upper_mark_eV": -0.7}}, "states_at_the_fermi_level_per_eV_per_atom": 0.4, "mean_states_per_eV_per_atom_in_ranges_from_the_fermi_level": {"−1.5 to 0 eV": 0.65, "−0.3 to 0 eV": 0.53, "0 to 0.3 eV": 0.36, "0 to 1.5 eV": 0.48}, "shares_at_the_fermi_level_percent": {"Sb 5p": 52, "Fe 3d": 34, "Sb 5s": 4, "Au 5d": 3, "the rest": 7}, "states_at_the_fermi_level_per_eV_per_atom_of_its_element": {"Fe 3d": 0.83, "Au 5d": 0.07, "Sb 5s": 0.025, "Sb 5p": 0.31}}, "structure": {"cell": {"a": 6.525, "b": 6.528, "c": 6.516, "beta": 89.35}, "sites": [["Fe", "2a", 0, 0, 0], ["Au", "2d", 0.5, 0, 0.5], ["Sb", "4e", 0.1077, 0.1364, 0.6346], ["Sb", "4e", 0.3581, 0.6169, 0.6186]], "relaxed_in": "r²SCAN", "starting_structure": "a calculated one from the Alexandria database"}, "ground_state": {"method": "r²SCAN", "program": "our DFT code", "energy_above_hull_meV_per_atom": 54, "magnetic_order": "antiferromagnetic"}, "notes_on_the_results": {"notes": ["Within 1.5 eV of the Fermi level the density of states, per eV and atom and averaged over about 0.1 eV, is highest (0.83) at the lower end of that range. Within 1.5 eV of the Fermi level it is lowest (0.34) at +0.10 eV.", "The remaining notes are on the crystal's structure and ground state.", "Another structure of this formula, one built by analogy with a form of FePdSb₄, in space group P2/m, lies 18 meV per atom below the crystal."]}, "run_times": {"this_property": ["Our DFT code, r²SCAN single point with density of states (24 atoms, 108 k-points, 500-point k-mesh for the density of states, spin-polarised): 14 min on 16 vCPUs (Intel Xeon)."]}}